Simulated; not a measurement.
{"material": "amorphous Nb₂O₅ on monolayer WSe₂", "family": "amorphous insulators on monolayer channels", "design": {"channel": "WSe2", "host": "Nb", "guest": null, "share": 0.5, "nitrogen": 0}, "what": "one periodic stack of amorphous Nb₂O₅ and monolayer WSe₂, with two interfaces", "formula": "Nb34W12H8O89Se24", "method": "A stack is periodic, with one perfect trigonal prismatic sheet of 12 formula units between the two faces of a film of the insulator. The film was melted and quenched alone by the learned potential PET-MAD, with every mass set to 25 u, and four hydrogens on each face, which extra anions balance (two H₂O in an oxide). Restraints kept it within 21 Å, the anions apart, and each hydrogen on an anion near its face. That potential, with D3's dispersion, laid the sheet on the film and set the stack's height. Then r²SCAN+rVV10 relaxed its atoms for up to about eight steps at Γ, and r²SCAN at one other k-point lined up the sheet and the film's middle by the potentials at their atoms. The insulator's edges are medians over 6 cells of the glass alone, which PET-MAD quenched and r²SCAN relaxed. They are from PBE0 with 1/ε∞ of exact exchange, in one snapshot of PET-MAD's zero-point and 300 K vibrations. The sheet is cut from the 2H crystal, as r²SCAN+rVV10 relaxes that. Its edges are the free sheet's in HSE06, each moved as spin–orbit coupling moves r²SCAN's. The code is our DFT code, but for the crystal, the spin–orbit shifts and the glass's ε∞, which are VASP's.", "check_against_measurements": {"summary": "This method failed its check, against 20 barriers for holes by photoemission on MoS₂ and WS₂ of one or more layers. A change of insulator was 1.31 eV off (root mean square), where 0.5 was allowed and predicting no change gives 1.28. The values were 1.0 eV off, and the worst, one each of TiO₂ and ZnO, 2.5 eV. Three changes of channel on silica were 0.95 eV off, against 0.57. Six conduction edges by internal photoemission were from 0.4 eV too low to 1.4 eV too high. These figures are from before hydrogen was tethered to the anions in the melt. The channel's gap, which the barrier for electrons subtracts, is unchecked, as are the density, the permittivity and the bonds.", "properties": {}}, "caveats": ["The barriers rest on the dipoles of the film's faces, which the potential and the assumed amount of hydrogen set, and the standard errors leave that out. The potential feels no long-range field, and nothing keeps a film unpolarised. So a stack's barriers are for the film's middle, between faces whose own can differ by 2 eV. An insulator that is grown on a sheet may meet it quite differently, and its screening of the sheet's gap isn't included.", "A stack has a gap if r²SCAN gives it over 0.3 eV at its one k-point. The others are averaged in, and the mean is unsound if they are the majority.", "By our own rule, a cell is partly crystallised if its cations' strongest Bragg peak is over half a perfect crystal's. Glassy ones have 0.15 to 0.4 of it, and some lie between.", "The hybrid's gaps of these glasses can miss those of real films by about 2 eV either way. Silica's is 9.9 eV against a measured 8.9 (Afanas'ev and Stesmans, 2000).", "The quick quench leaves defects in some films, such as molecules of water, or silicon with under four anions."], "this_stack": {"electron_barrier_ev": -0.163, "hole_barrier_ev": 3.668, "r2scan_gap_at_one_k_point_ev": 1.22}, "mean_of_all_stacks": {"electron_barrier_ev": -0.594, "hole_barrier_ev": 4.099, "percent_with_a_gap": 100.0}, "partly_crystallised": false, "strongest_bragg_peak_of_the_cations": 0.213, "closest_pair_across_without_hydrogen": {"atoms": "Se–O", "angstrom": 3.02}, "hydrogens_on_no_anion": 0, "oxygens_with_two_or_more_hydrogens": 1, "quench_ps": 14.7, "structure_from_learned_potential": {"lattice_angstrom": [[11.424, 0.0, 0.0], [-5.712, 9.894, 0.0], [0.0, 0.0, 27.526]], "sites_fractional": [["W", 0.1526, 0.6526, 0.055], ["Se", 0.8198, 0.3197, 0.9947], ["Se", 0.8186, 0.3192, 0.1149], ["W", 0.32, 0.9867, 0.0554], ["Se", 0.9848, 0.6519, 0.9956], ["Se", 0.9862, 0.6524, 0.1155], ["W", 0.1528, 0.1551, 0.0557], ["Se", 0.8206, 0.8197, 0.9946], ["Se", 0.8185, 0.8194, 0.1155], ["W", 0.3194, 0.4865, 0.0548], ["Se", 0.9863, 0.1533, 0.9948], ["Se", 0.9847, 0.1527, 0.1157], ["W", 0.4856, 0.8189, 0.0543], ["Se", 0.1526, 0.4864, 0.9945], ["Se", 0.1531, 0.4865, 0.1155], ["W", 0.4857, 0.3199, 0.0548], ["Se", 0.1527, 0.9885, 0.9965], ["Se", 0.1529, 0.9869, 0.1159], ["W", 0.6528, 0.6531, 0.0546], ["Se", 0.3191, 0.3199, 0.9945], ["Se", 0.3203, 0.3212, 0.1155], ["W", 0.8194, 0.986, 0.0549], ["Se", 0.4863, 0.6525, 0.994], ["Se", 0.4862, 0.6534, 0.1149], ["W", 0.652, 0.1524, 0.0545], ["Se", 0.3187, 0.8199, 0.9946], ["Se", 0.3199, 0.8195, 0.1152], ["W", 0.8186, 0.486, 0.0553], ["Se", 0.4857, 0.1525, 0.9945], ["Se", 0.4863, 0.1534, 0.1149], ["W", 0.9853, 0.8191, 0.0557], ["Se", 0.653, 0.4861, 0.9944], ["Se", 0.6518, 0.4867, 0.1151], ["W", 0.9865, 0.3197, 0.0551], ["Se", 0.6532, 0.9862, 0.994], ["Se", 0.6512, 0.9847, 0.1143], ["Nb", 0.1683, 0.5906, 0.8071], ["O", 0.6636, 0.6631, 0.7657], ["O", 0.9459, 0.2072, 0.7415], ["O", 0.2153, 0.9199, 0.7912], ["O", 0.7062, 0.0369, 0.6869], ["Nb", 0.7967, 0.6073, 0.2724], ["O", 0.4584, 0.275, 0.8326], ["O", 0.0241, 0.0652, 0.5631], ["O", 0.9198, 0.208, 0.6169], ["O", 0.2856, 0.1077, 0.5458], ["O", 0.5293, 0.0677, 0.4035], ["Nb", 0.9782, 0.2374, 0.5527], ["O", 0.2456, 0.7155, 0.7423], ["Nb", 0.7622, 0.0724, 0.7538], ["O", 0.1853, 0.2031, 0.7932], ["Nb", 0.0847, 0.8338, 0.8417], ["O", 0.7945, 0.072, 0.5416], ["O", 0.0749, 0.712, 0.4495], ["Nb", 0.0044, 0.3611, 0.4487], ["Nb", 0.83, 0.9899, 0.4825], ["O", 0.1397, 0.8761, 0.6918], ["O", 0.7262, 0.2986, 0.7125], ["Nb", 0.2059, 0.9227, 0.5612], ["O", 0.1226, 0.6378, 0.3575], ["O", 0.3919, 0.3151, 0.2394], ["Nb", 0.3022, 0.7694, 0.3622], ["O", 0.4194, 0.3715, 0.5886], ["O", 0.0513, 0.6592, 0.8269], ["O", 0.2844, 0.391, 0.3078], ["O", 0.7646, 0.5551, 0.4134], ["O", 0.8827, 0.8324, 0.6944], ["Nb", 0.2991, 0.0536, 0.6824], ["O", 0.6709, 0.4155, 0.5903], ["O", 0.5589, 0.9159, 0.5925], ["O", 0.8313, 0.2141, 0.4085], ["O", 0.7635, 0.132, 0.2126], ["O", 0.208, 0.1207, 0.6407], ["O", 0.6884, 0.9579, 0.4433], ["Nb", 0.6067, 0.5271, 0.6128], ["O", 0.4512, 0.7408, 0.509], ["O", 0.0428, 0.8632, 0.5182], ["O", 0.6785, 0.8072, 0.8877], ["Nb", 0.6187, 0.7775, 0.3213], ["O", 0.3277, 0.7539, 0.8268], ["O", 0.4733, 0.1863, 0.6541], ["Nb", 0.248, 0.7665, 0.676], ["Nb", 0.9575, 0.621, 0.3922], ["Nb", 0.8274, 0.7897, 0.7616], ["O", 0.4509, 0.1776, 0.3178], ["O", 0.4361, 0.7414, 0.3302], ["Nb", 0.0745, 0.885, 0.4476], ["Nb", 0.6118, 0.0352, 0.2552], ["O", 0.9406, 0.7207, 0.23], ["O", 0.7401, 0.4259, 0.7992], ["O", 0.2098, 0.3251, 0.6925], ["O", 0.3086, 0.9292, 0.3494], ["O", 0.1707, 0.3258, 0.5617], ["O", 0.7007, 0.4514, 0.2361], ["Nb", 0.2552, 0.338, 0.3689], ["O", 0.1753, 0.5183, 0.4665], ["Nb", 0.4368, 0.732, 0.5825], ["O", 0.9185, 0.8162, 0.8262], ["O", 0.8135, 0.9515, 0.7757], ["Nb", 0.3871, 0.1158, 0.3836], ["O", 0.413, 0.4488, 0.4045], ["Nb", 0.8478, 0.4737, 0.7432], ["Nb", 0.9018, 0.8809, 0.5771], ["O", 0.9769, 0.183, 0.4789], ["O", 0.0032, 0.4762, 0.7594], ["O", 0.577, 0.4594, 0.6716], ["O", 0.4177, 0.9201, 0.2465], ["Nb", 0.6858, 0.068, 0.3867], ["O", 0.9898, 0.8023, 0.3868], ["O", 0.7939, 0.6865, 0.614], ["O", 0.7269, 0.9338, 0.3531], ["Nb", 0.2529, 0.2281, 0.5847], ["O", 0.6141, 0.4466, 0.3206], ["O", 0.9592, 0.3685, 0.5195], ["O", 0.0767, 0.6524, 0.6543], ["Nb", 0.6218, 0.2496, 0.829], ["O", 0.2527, 0.0132, 0.4357], ["O", 0.038, 0.8414, 0.6064], ["O", 0.5253, 0.638, 0.5923], ["O", 0.627, 0.8828, 0.2602], ["O", 0.5639, 0.9192, 0.7693], ["Nb", 0.2765, 0.6938, 0.4925], ["Nb", 0.5316, 0.2977, 0.2659], ["O", 0.1296, 0.4923, 0.8665], ["O", 0.36, 0.7108, 0.6475], ["O", 0.2283, 0.4758, 0.7796], ["O", 0.1129, 0.8049, 0.9081], ["O", 0.8035, 0.9279, 0.6183], ["O", 0.8281, 0.517, 0.6716], ["O", 0.6603, 0.2573, 0.8894], ["O", 0.7085, 0.706, 0.2788], ["Nb", 0.5942, 0.4802, 0.3858], ["Nb", 0.1391, 0.3034, 0.7493], ["Nb", 0.3971, 0.8946, 0.7774], ["O", 0.9538, 0.9575, 0.4469], ["Nb", 0.656, 0.3117, 0.6496], ["Nb", 0.7322, 0.051, 0.6192], ["O", 0.3446, 0.7763, 0.4258], ["O", 0.9157, 0.6693, 0.7413], ["O", 0.9286, 0.458, 0.4241], ["Nb", 0.9416, 0.7172, 0.666], ["O", 0.3895, 0.95, 0.7085], ["O", 0.6924, 0.1983, 0.6137], ["O", 0.2773, 0.8611, 0.5151], ["O", 0.7278, 0.1699, 0.8008], ["O", 0.515, 0.2907, 0.4062], ["O", 0.2522, 0.1726, 0.3701], ["O", 0.293, 0.911, 0.6182], ["O", 0.6155, 0.657, 0.3683], ["O", 0.1021, 0.3374, 0.396], ["O", 0.5607, 0.1798, 0.2305], ["O", 0.6656, 0.1076, 0.3172], ["O", 0.1904, 0.034, 0.8638], ["O", 0.2477, 0.646, 0.5602], ["O", 0.3266, 0.1441, 0.7382], ["O", 0.7862, 0.8334, 0.5224], ["Nb", 0.2987, 0.128, 0.8111], ["O", 0.4565, 0.0648, 0.8106], ["O", 0.8877, 0.5865, 0.3236], ["H", 0.028, 0.7285, 0.2272], ["H", 0.3695, 0.9685, 0.2426], ["H", 0.7733, 0.2118, 0.1967], ["H", 0.3409, 0.3448, 0.2615], ["H", 0.6176, 0.7926, 0.8612], ["H", 0.1582, 0.4274, 0.8722], ["H", 0.7584, 0.8165, 0.8723], ["H", 0.1557, 0.8885, 0.9263]]}, "structure_after_r2scan": {"lattice_angstrom": [[11.424, 0.0, 0.0], [-5.712, 9.894, 0.0], [0.0, 0.0, 27.526]], "sites_fractional": [["W", 0.1234, 0.6319, 0.0551], ["Se", 0.7903, 0.2988, 0.9946], ["Se", 0.7901, 0.3, 0.1147], ["W", 0.2911, 0.9658, 0.0554], ["Se", 0.9557, 0.6311, 0.9947], ["Se", 0.9568, 0.6316, 0.1158], ["W", 0.1237, 0.1338, 0.0553], ["Se", 0.7908, 0.7989, 0.9945], ["Se", 0.7899, 0.7984, 0.116], ["W", 0.2909, 0.4662, 0.0551], ["Se", 0.9567, 0.1322, 0.9943], ["Se", 0.9573, 0.1324, 0.1161], ["W", 0.4574, 0.7986, 0.0554], ["Se", 0.1239, 0.4657, 0.9943], ["Se", 0.1239, 0.4655, 0.1158], ["W", 0.4565, 0.2985, 0.0549], ["Se", 0.1237, 0.967, 0.9957], ["Se", 0.1239, 0.9662, 0.1159], ["W", 0.6234, 0.6321, 0.055], ["Se", 0.2902, 0.2995, 0.9943], ["Se", 0.2907, 0.2996, 0.1158], ["W", 0.7907, 0.9658, 0.0552], ["Se", 0.4575, 0.6328, 0.9943], ["Se", 0.4573, 0.632, 0.116], ["W", 0.6226, 0.1316, 0.0549], ["Se", 0.2916, 0.7986, 0.9949], ["Se", 0.29, 0.7985, 0.116], ["W", 0.7895, 0.466, 0.055], ["Se", 0.4564, 0.1315, 0.9941], ["Se", 0.4567, 0.1324, 0.1159], ["W", 0.9565, 0.7983, 0.0555], ["Se", 0.6231, 0.4654, 0.994], ["Se", 0.6225, 0.4652, 0.1157], ["W", 0.9576, 0.2988, 0.0551], ["Se", 0.6237, 0.9653, 0.9944], ["Se", 0.6235, 0.9653, 0.1158], ["Nb", 0.1681, 0.5674, 0.7971], ["O", 0.6649, 0.6592, 0.7624], ["O", 0.9575, 0.1957, 0.7364], ["O", 0.2217, 0.8996, 0.7908], ["O", 0.71, 0.0478, 0.6886], ["Nb", 0.8168, 0.6295, 0.2736], ["O", 0.4526, 0.2571, 0.8317], ["O", 0.0237, 0.0751, 0.5738], ["O", 0.9221, 0.2225, 0.6207], ["O", 0.2899, 0.1396, 0.555], ["O", 0.5451, 0.079, 0.402], ["Nb", 0.9804, 0.2548, 0.5562], ["O", 0.2467, 0.695, 0.7375], ["Nb", 0.7653, 0.0635, 0.7545], ["O", 0.1866, 0.1864, 0.7829], ["Nb", 0.0853, 0.8132, 0.841], ["O", 0.8026, 0.0846, 0.5456], ["O", 0.1018, 0.7342, 0.4561], ["Nb", 0.0157, 0.3819, 0.4515], ["Nb", 0.8515, 0.0077, 0.4844], ["O", 0.1387, 0.8519, 0.6929], ["O", 0.7047, 0.2973, 0.7137], ["Nb", 0.2106, 0.9561, 0.5697], ["O", 0.1414, 0.6602, 0.3608], ["O", 0.4125, 0.336, 0.239], ["Nb", 0.3207, 0.7949, 0.3635], ["O", 0.4105, 0.388, 0.5991], ["O", 0.0637, 0.6433, 0.8228], ["O", 0.3169, 0.4255, 0.3157], ["O", 0.7834, 0.5817, 0.4151], ["O", 0.8957, 0.8351, 0.6963], ["Nb", 0.3056, 0.0316, 0.6805], ["O", 0.662, 0.4231, 0.5894], ["O", 0.5608, 0.9264, 0.5958], ["O", 0.8464, 0.2367, 0.4116], ["O", 0.7904, 0.1546, 0.2138], ["O", 0.2002, 0.0679, 0.6366], ["O", 0.7133, 0.9799, 0.4449], ["Nb", 0.6063, 0.5376, 0.6137], ["O", 0.4551, 0.7784, 0.5084], ["O", 0.0546, 0.8946, 0.5233], ["O", 0.6606, 0.8143, 0.8823], ["Nb", 0.6319, 0.7951, 0.3214], ["O", 0.3316, 0.7277, 0.8199], ["O", 0.4671, 0.1855, 0.6522], ["Nb", 0.2453, 0.745, 0.6705], ["Nb", 0.9758, 0.6445, 0.3926], ["Nb", 0.8305, 0.7838, 0.7624], ["O", 0.4696, 0.1999, 0.3184], ["O", 0.4526, 0.7655, 0.3308], ["Nb", 0.104, 0.9078, 0.4554], ["Nb", 0.6402, 0.0587, 0.2548], ["O", 0.9614, 0.7445, 0.2331], ["O", 0.7393, 0.4198, 0.8016], ["O", 0.2034, 0.2779, 0.6706], ["O", 0.319, 0.951, 0.3507], ["O", 0.1694, 0.3355, 0.5673], ["O", 0.7208, 0.4774, 0.2364], ["Nb", 0.2778, 0.3626, 0.3752], ["O", 0.1797, 0.5449, 0.4685], ["Nb", 0.4475, 0.746, 0.5769], ["O", 0.9185, 0.7946, 0.826], ["O", 0.8216, 0.947, 0.7777], ["Nb", 0.4056, 0.1377, 0.383], ["O", 0.4344, 0.4628, 0.4121], ["Nb", 0.841, 0.4672, 0.744], ["Nb", 0.9018, 0.8901, 0.5826], ["O", 0.9909, 0.2023, 0.4841], ["O", 0.9942, 0.4612, 0.7559], ["O", 0.5806, 0.4658, 0.6728], ["O", 0.4476, 0.948, 0.2452], ["Nb", 0.7053, 0.0875, 0.3873], ["O", 0.0167, 0.8261, 0.3938], ["O", 0.7935, 0.693, 0.6183], ["O", 0.7403, 0.947, 0.3555], ["Nb", 0.2442, 0.2459, 0.603], ["O", 0.6383, 0.4639, 0.3222], ["O", 0.9635, 0.3855, 0.5216], ["O", 0.0736, 0.6385, 0.6486], ["Nb", 0.6203, 0.239, 0.828], ["O", 0.2753, 0.0382, 0.4386], ["O", 0.0322, 0.8343, 0.607], ["O", 0.5403, 0.6538, 0.5831], ["O", 0.6505, 0.9029, 0.2621], ["O", 0.5711, 0.9128, 0.7683], ["Nb", 0.2687, 0.7247, 0.4931], ["Nb", 0.5538, 0.3207, 0.2662], ["O", 0.1435, 0.4563, 0.8504], ["O", 0.3592, 0.6933, 0.6421], ["O", 0.2171, 0.448, 0.757], ["O", 0.1144, 0.7888, 0.9067], ["O", 0.7985, 0.9326, 0.6236], ["O", 0.8295, 0.5145, 0.6717], ["O", 0.6553, 0.2398, 0.888], ["O", 0.7271, 0.7245, 0.2803], ["Nb", 0.614, 0.5002, 0.3872], ["Nb", 0.1434, 0.2745, 0.735], ["Nb", 0.3982, 0.8767, 0.7752], ["O", 0.9747, 0.9767, 0.45], ["Nb", 0.6486, 0.318, 0.6499], ["Nb", 0.7351, 0.0621, 0.62], ["O", 0.3602, 0.7999, 0.4269], ["O", 0.9157, 0.6618, 0.7426], ["O", 0.9447, 0.4826, 0.425], ["Nb", 0.9464, 0.7141, 0.6667], ["O", 0.3929, 0.9277, 0.7062], ["O", 0.6944, 0.2097, 0.6145], ["O", 0.2778, 0.8935, 0.5195], ["O", 0.7363, 0.1686, 0.7981], ["O", 0.5384, 0.3087, 0.4064], ["O", 0.273, 0.196, 0.3728], ["O", 0.2972, 0.902, 0.6191], ["O", 0.6213, 0.6664, 0.3672], ["O", 0.1221, 0.3597, 0.4023], ["O", 0.5877, 0.2058, 0.2323], ["O", 0.6924, 0.128, 0.318], ["O", 0.1802, 0.016, 0.8581], ["O", 0.2517, 0.6634, 0.5576], ["O", 0.3311, 0.1247, 0.7364], ["O", 0.7977, 0.8506, 0.5255], ["Nb", 0.2992, 0.1084, 0.8078], ["O", 0.4604, 0.0525, 0.8072], ["O", 0.908, 0.6088, 0.3269], ["H", 0.0229, 0.7315, 0.2129], ["H", 0.3995, 0.9901, 0.2321], ["H", 0.7995, 0.2209, 0.1898], ["H", 0.3652, 0.3662, 0.2613], ["H", 0.6019, 0.7586, 0.8566], ["H", 0.1604, 0.3949, 0.8688], ["H", 0.7471, 0.8234, 0.8746], ["H", 0.1466, 0.8676, 0.9277]]}, "definitions": "The barrier for holes is the channel's valence edge less the insulator's, and that for electrons is the insulator's conduction edge less the channel's. By our own rule, the glass's valence edge passes over one filled level for every 20 anions, which in oxides usually puts it 0.2 to 0.7 eV under the highest, and with nitrogen can put it further. Its conduction edge passes over up to as many empty levels that are spread over fewer than ten atoms.", "run_times": ["r²SCAN and HSE06 on the channel in our DFT code, 2 runs (3 to 12 atoms): 24 to 45 s each on 16 vCPUs (AMD EPYC, Intel Xeon).", "melt, quench and vibrations of the glass with PET-MAD, 6 runs (98 atoms): 1,696 to 1,790 s each on 4 vCPUs (Intel Xeon).", "r²SCAN relaxation of the glass in our DFT code, 6 runs (98 atoms): 217 to 749 s each on 16 vCPUs (AMD EPYC, Intel Xeon).", "levels of the glass in our DFT code, once with HSE06 and twice with dielectric-dependent PBE0, 6 runs (98 atoms): 242 to 459 s each on 16 vCPUs (AMD EPYC).", "melt and quench of the film with PET-MAD, 16 runs (131 atoms): 1,383 to 2,954 s each on 4 vCPUs (AMD EPYC, Intel Xeon).", "relaxation of the sheet on the film with PET-MAD and D3, 16 runs (167 atoms): 386 to 960 s each on 4 vCPUs (AMD EPYC, Intel Xeon).", "r²SCAN+rVV10 relaxation of the stack in our DFT code, 16 runs (167 atoms): 91 to 175 s each on 16 vCPUs (AMD EPYC, Intel Xeon)."]}